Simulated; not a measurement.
{"fragment": "O", "formula": "O", "covered_by": "Si*, 18 in the cell, or 15.4 a nm²", "face": "CoSi(100)", "about": "Part of a network of reactions for the thermal atomic layer deposition of CoSi on itself. The slab was cut from the crystal at rev-vdW-DF2's lattice (a = 4.419 Å), and is 7.5 Å thick, with its lowest 50% of atoms held and Co and Si outermost. In rev-vdW-DF2 it had the lowest surface energy, by only 1 to 3%, of 29 endings of 6 low-index faces that aren't polar, each in its smallest cell, at chemical potentials midway between those of the film's equilibria with its two neighbouring solids. In rev-vdW-DF2's tests of this slab with Cl, CO and an adatom, a finer k-mesh than the energies' moved an energy of adsorption by up to 0.008 eV (0.5%), a wider cell (where the site was the same) by 0.005 eV (0.3%), and more held layers by 0.01 eV (0.7%), where the percentages are of those energies' mean size. The clean slab has no moment in rev-vdW-DF2, but r²SCAN+rVV10 has a magnetic state that is 20 meV an atom lower, which isn't used.", "method": "Plane-wave PAW DFT in our DFT code. rev-vdW-DF2 made the structures and vibrations, from starts that learned potentials proposed, and r²SCAN+rVV10, optB88-vdW and RPBE are single points on those structures. optB88-vdW is close kin to rev-vdW-DF2, so their agreement shows little. RPBE has no dispersion, so it binds large fragments too weakly, to the slab and to each other. A star marks what is adsorbed. Energies are electronic, with no zero-point energy unless they say so. PET-MAD ran with D3 dispersion. The slab is Co48Si48, with its lowest 48 atoms held, in a cell of 1.17 nm² by 25 Å, with a dipole correction. Its k-mesh is 2×2 shifted for structures and 3×3 for energies, which are extrapolated from a Gaussian smearing of 0.2 eV. Each energy had a search for lower electronic states. rev-vdW-DF2's also tested for a magnet, and the other methods have spin only where it found one. In a bond or a structure the slab's atoms are marked (s) and the layer's (l), and z is from the slab's highest atom under the layer alone. Atoms count as bonded within 1.22 times the sum of their covalent radii plus 0.1 Å, and hollows of different stacking aren't told apart. Wavenumbers are with the slab held still, so by the reduced mass the stretch of a bond to one of its atoms is too low, by up to about half where that atom is much the lighter. The layer is held still too, so the stretch of a heavy atom's bond to one of its light atoms can be several times too low. The layer serves as the surface. Its atoms stay near their places in the lowest arrangement found in which all touch the slab, and none of the slab's moves by over about 1.8 Å. Each energy is taken against that layer alone. Whatever the equation names is added to the whole layer. Whether such a layer would form, or last at a process's temperature, isn't tested here.", "the_layer_alone_in_rev-vdW-DF2": {"copies_by_their_bonds": {"Si to 1 Co and 1 Si": 10, "Si to 1 Co and 2 Si": 2, "Si to 2 Co and 2 Si": 2, "Si to 2 Co and 3 Si": 2, "Si to 2 Co and 1 Si": 1, "Si to 1 Co": 1}, "contacts_of_bonding_length_between_copies": {"Si–Si": 27}}, "known_errors": ["Against 9 binding energies of H, O and small molecules on Ru, Rh and Ir, derived from measurements, the mean absolute error was 0.33 eV (29% of the mean size) in rev-vdW-DF2, 0.49 (43%) in r²SCAN+rVV10, 0.33 (29%) in optB88-vdW and 0.29 (25%) in RPBE. In rev-vdW-DF2, all of them were too strong. RPBE's error is mostly that of NH₃ and two alkanes, which it binds too weakly or not at all. In rev-vdW-DF2, 7 differences between them of over 0.2 eV (0.61 on average) were 25% off, and 100% had the right sign. So rev-vdW-DF2 missed our pass mark (0.2 eV and 25%, with differences under 50% off and 85% right in sign). Trends between faces are barely tested. No measured case had a halogen, a precursor or a large ligand, or was on Mo or a compound.", "That check is of clean faces. Among spectators only two values were checked, water's binding among O on Ru and CO's barrier to burning among O on Rh (with 0.44 of a layer, against the measured 0.5), and the mean absolute error was 0.18 eV (20% of the mean size) in rev-vdW-DF2, 0.33 (37%) in r²SCAN+rVV10, 0.18 (21%) in optB88-vdW and 0.27 (30%) in RPBE. These are too few for a pass.", "A lower arrangement may exist. A fragment that is no step's reactant has seldom had such a start.", "Of 161 random states and tops on covered faces, a search twice as long from another seed found one lower by over 0.1 eV for 29 (18%), by 1.12 eV at most, and only a higher one for 25. It found one for 1 of the 2 that had none.", "In 14 random cases with no spin in the narrower cells, VASP's r²SCAN+rVV10 gave the saddles' heights over their two ends within 0.008 eV of this program's on average (1.0% of their mean size), and 0.04 eV at worst."], "search": "The learned potential PET-MAD relaxed 32 starts. Another learned potential relaxed the lowest again, with more starts. DFT relaxed 4 of the proposed structures.", "reaction": "H2O(g) → O* + H2(g)", "its_energy_eV": {"covered": {"rev-vdW-DF2": -1.41, "r²SCAN+rVV10": -1.51, "optB88-vdW": -1.51, "RPBE": -1.09, "range": "0.42 eV, 30% of their mean size (0.10 eV without RPBE)", "signs": "agree"}, "clean": {"rev-vdW-DF2": -0.44, "r²SCAN+rVV10": -0.46, "optB88-vdW": -0.57, "RPBE": -0.04}}, "rise_from_the_clean_face_eV": {"rev-vdW-DF2": -0.96, "r²SCAN+rVV10": -1.06, "optB88-vdW": -0.93, "RPBE": -1.05, "range": "0.13 eV, 13% of their mean size (0.13 eV without RPBE)", "signs": "agree"}, "in_rev-vdW-DF2": {"bonded": "O to 2 Si", "bonded_on_the_clean_face": "O to 1 Co and 2 Si", "bonds_to_the_slab_Å": {"O1–Si(l)": [1.7, 1.7]}, "bader_charge_e": -1.61, "work_function_eV": {"the_layer_alone": 4.58, "with_it": 4.68}, "wavenumbers_cm-1": "217 560 604", "structure_Å": "O1 0.00 0.00 2.98; Si(l) 0.53 1.11 1.80; Si(l) -0.37 -1.24 1.88"}, "run_times": ["a search for a fragment's layers with the learned potential PET-MAD (120 atoms): 4,148 s on 16 vCPUs (AMD EPYC).", "anneals by molecular dynamics, and relaxations with a learned potential, and not DFT (114 atoms): 152 s on one shared H100.", "relaxations with a learned potential, and not DFT, 2 runs (114 to 115 atoms): 2 to 5 s each on one shared H100.", "rev-vdW-DF2 relaxation of a slab in our DFT code, 9 runs (114 to 115 atoms): 88 to 290 s each on 16 vCPUs (AMD EPYC, Intel Xeon).", "rev-vdW-DF2 single point on a slab in our DFT code, with a search for lower electronic states, 4 runs (114 to 115 atoms): 40 to 974 s each on 16 vCPUs (AMD EPYC, Intel Xeon).", "a search for a fragment's poses with the learned potential PET-MAD (115 atoms): 121 s on 16 vCPUs (AMD EPYC).", "r²SCAN+rVV10 single point on a slab in our DFT code, with a search for lower electronic states, 2 runs (114 to 115 atoms): 205 to 251 s each on 16 vCPUs (AMD EPYC, Intel Xeon).", "optB88-vdW single point on a slab in our DFT code, with a search for lower electronic states, 2 runs (114 to 115 atoms): 55 to 145 s each on 16 vCPUs (AMD EPYC, Intel Xeon).", "RPBE single point on a slab in our DFT code, with a search for lower electronic states, 2 runs (114 to 115 atoms): 61 to 122 s each on 16 vCPUs (Intel Xeon).", "rev-vdW-DF2 force constants of an adsorbate by finite differences in our DFT code (115 atoms): 343 s on 16 vCPUs (Intel Xeon)."]}